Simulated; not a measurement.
{"property": "capture of carriers at a defect's level", "host": "rutile SnO₂", "formula": "SnO2", "space_group": "P4_2/mnm", "defect": "Y on a site of Sn", "symbol": "Y_Sn", "level": "(+1/0)", "series": ["Capture at the levels of Y_Sn in rutile SnO₂", "Capture at the (+1/0) level of Y_Sn in rutile SnO₂, alone and with a neighbouring defect", "Capture at the (+1/0) level of defects on a site of Sn in rutile SnO₂", "Capture at the (+1/0) level of Y on a cation's site, in several hosts"], "method": "Every value is calculated by DFT, and not measured, in our plane-wave PAW DFT code. Each is under its method's name: the screened hybrid HSE06; DD-r²SCAN, which is r²SCAN with a share of 1/ε∞ = 0.243 of unscreened exact exchange; the middle-range hybrid HISS; or plain r²SCAN, whose gap is too narrow. The cell has 120 sites, on r²SCAN's lattice, with one mean-value k-point and smooth cutoffs centred on 510 eV (HSE06 and HISS) and 540 eV (DD-r²SCAN and r²SCAN). Each charge's start came from a search of many sites, shapes and spins in r²SCAN and HSE06. HSE06 relaxed those starts. To find two states that a downhill path joins, one charge's structure is then given the other charge and relaxed. Each method relaxed both states at those spins, and followed each along the line through the minima, with closed shells kept unpolarised. Lower electronic states were searched for at both minima's structures, and not at the other points. The points take a looser SCF tolerance than the default, which moved a test's energy by under 0.2 meV. Where the carrier leaves its orbital on the defect, the difference of the two curves is extended as a straight line. Levels have Kumagai and Oba's correction (Phys. Rev. B 89, 195205), and count from that method's own band edges. The ions beyond the cell are added, as a second vibration that a point charge displaces, to the relaxation energies, Huang–Rhys factors, light, barriers and cross-sections. Cross-sections follow Alkauskas, Yan and Van de Walle (Phys. Rev. B 90, 075202), on each method's anharmonic curves. All take HSE06's electron–phonon coupling with the bands within 26 meV of the edge, uncorrected for the cell's charge, and a point charge's Sommerfeld factor at HSE06's harmonic mean mass. That analysis is by our own code. There is no spin–orbit coupling, dispersion term, vibrational entropy or narrowing of the gap by vibrations.", "lab_check": {"result": "This kind missed most of the marks that were set before it was compared with measurements. Only its levels passed. The figures are HSE06's, mostly for Si, Ge and GaN, and no gate oxide or silicon nitride was checked.", "levels": "Passed in HSE06 and DD-r²SCAN, and missed in the other two. 55 of 57 were found, and missed by 0.13 eV on average (10% of the gap), and by up to 0.67. DD-r²SCAN's missed by 0.13, HISS's by 0.18 and r²SCAN's by 0.28. Differences within a host missed by 0.14 eV, which is 90% of their mean size, though those over 0.2 eV had the right sign in 93% of pairs. The only three in oxides (Ga₂O₃ and ZnO) were all about 0.4 eV too shallow (34 to 71% of their depth). HSE06's gaps of GaN and AlN are 8% too narrow, and the other hybrids' 5 to 16% too wide. Oxides' gaps may be further off.", "relaxation_energies": "Missed. 20 were too large by 0.17 eV on average (53% of the measured mean), as an offset and not a factor, and the other hybrids' were larger still. In GaN about 0.07 eV of that comes from how the measured ones are defined. Changes within a host were good to 28%, and those over 0.1 eV had the right sign in 96% of pairs. Ten phonon energies were 37% too low, largely as they leave out the ions beyond the cell.", "light": "Missed. All 16 energies were too low, by 0.45 eV on average (17%; DD-r²SCAN's missed by 12% and HISS's by 11%) and by up to 1.3 in ZnO, though changes over 0.2 eV within a host all had the right sign. Ten widths in GaN were within 11% on average, but their order was unreliable.", "cross_sections": "Missed badly. 30 of 44 got a value. The 16 that release under three times their relaxation energy were off by a median factor of 10, and by up to 10⁵. The other 14 were off by a median factor of about 6,000, and by up to 10¹⁰ or more, nearly all too low, as were all 7 at attractive centres.", "barriers": "Missed. The cross-sections' own had a value for only 11, which missed by 0.02 eV on average, or as much as their size. Of the 16 classical barriers on the curves, 8 were under 0.1 eV, and the rest were 0.12 to 2.3 eV. So a high barrier or a small cross-section here doesn't show that the real capture is slow."}, "known_error": "A random sample, of 69 levels of 25 defects, was repeated in HSE06 in a cell about twice as large, at one k-point. In gaps over 2 eV the levels moved by 0.3% of the gap on average, the relaxation energies by 1.5% of their mean and the barriers by 5% of theirs. In narrower gaps those were 1.3%, 7% and 27%, the last mostly in a few cases. Cross-sections typically moved under twofold, but at worst by over 10⁵ (in Ge). By the later, fuller set of those repeats, about one in nine distances between the minima, and one in seven Huang–Rhys factors, moved by 10% or more. Searching 26 crossings in all coordinates changed their barriers by about 20% of their mean, and lowered 5 by over 0.1 eV. In a small cell, VASP's HSE06 repeated 172 sums of the two relaxation energies to 0.3% of their mean in the wider gaps, and to 0.5% in the narrower. In one more it ended in another electronic state, and was 55% higher. A barrier that rests on an extended curve is rough. Searching 47 defects again, with three times the random moves, found a state that was over 0.1 eV lower at 5 of their 154 stable charges (3%), all in oxides.", "definitions": "Q is the mass-weighted distance along the straight line from the higher charge's minimum (x = 0) to the lower's (x = 1). A charge's relaxation energy is its energy at the other's structure above its own minimum. Its phonon energy is from the cell's curvature along Q about that minimum, and its Huang–Rhys factor counts the phonons in its relaxation. A barrier on the curves is the least classical energy at which the two states meet, with the carrier at its band's edge. Tunnelling or a crossing off the line can make a real activation energy far lower, and a repulsive centre's field adds to it. Marcus's is (released − λ)²/4λ, for the mean relaxation energy λ, where the two are within twofold. A capture is inverted if it releases more than the final charge's relaxation energy. Light's energies are vertical ones, between the level and that band's edge. They're given where they lie in the gap and both charges keep the carrier on the defect, and don't show that it glows. A width is at half height, for a Gaussian. It takes one vibration along the line for all those in the cell, and so is narrower than they would give wherever soft and stiff ones both take part. A cross-section is for direct capture by many phonons alone, into one final structure, and is the coefficient over √(3kT/m), with the density-of-states mass. It leaves out capture through excited or hydrogen-like states, other vibrations, Auger capture and light, so a real one can be far larger. The carrier is taken to be in its band, though many oxides trap holes by themselves. A host's atom between the sites, with an empty site beside it, has sometimes just swung aside by about 1 Å, with its bonds whole. A small v is a vacancy.", "notes_with_values_in_HSE06_unless_they_name_another_method": ["Some of these results are doubtful; see the notes after them."], "band_gap_eV": {"HSE06": 2.86, "DD-r²SCAN": 3.99, "HISS": 4.05, "r²SCAN": 1.78}, "level_above_valence_band_eV": {"HSE06": 0.31, "DD-r²SCAN": 0.96, "HISS": 0.95}, "distance_between_the_minima_u½Å": {"HSE06": 3.49, "DD-r²SCAN": 3.59, "HISS": 3.66}, "longest_move_of_an_atom_Å": {"HSE06": 0.2, "DD-r²SCAN": 0.21, "HISS": 0.2}, "part_of_each_relaxation_energy_from_ions_beyond_the_cell_eV": 0.28, "states": [{"charge": 1, "net_spin_μB": 2, "structure_in_HSE06": "One Y lies 0.35 Å from a 6-fold site of Sn, with 6 O at 2.12 to 2.40 Å.", "relaxation_is_a_rough_one_from_an_extended_curve_in": "HSE06 and DD-r²SCAN", "relaxation_energy_eV": {"HSE06": 1.11, "DD-r²SCAN": 1.26, "HISS": 1.38}, "phonon_energy_meV": {"HSE06": 24, "DD-r²SCAN": 25, "HISS": 26}, "Huang_Rhys_factor": {"HSE06": 38.0, "DD-r²SCAN": 43.0, "HISS": 46.0}}, {"charge": 0, "net_spin_μB": 1, "structure_in_HSE06": "One Y lies on a 6-fold site of Sn, with 6 O at 2.13 to 2.38 Å.", "relaxation_energy_eV": {"HSE06": 1.28, "DD-r²SCAN": 1.41, "HISS": 1.48}, "phonon_energy_meV": {"HSE06": 28, "DD-r²SCAN": 29, "HISS": 29}, "Huang_Rhys_factor": {"HSE06": 39.0, "DD-r²SCAN": 43.0, "HISS": 45.0}}], "electron_capture": {"reaction": "Y_Sn(+1) + e⁻ → Y_Sn(0)", "centre": "attractive", "energy_released_eV": {"HSE06": 2.55, "DD-r²SCAN": 3.03, "HISS": 3.1}, "barrier_rests_on_an_extended_curve_in": "HSE06 and DD-r²SCAN", "Marcus's_barrier_eV": {"HSE06": 0.38, "DD-r²SCAN": 0.53, "HISS": 0.49}, "emitted_light_eV": {"HSE06": 1.27, "DD-r²SCAN": 1.62, "HISS": 1.62}, "its_width_at_0_K_eV": {"DD-r²SCAN": 0.53, "HISS": 0.54}, "doubts_on_the_cross_section": "The coupling along the line is very weak, as it is where symmetry forbids it, so other vibrations, or a band just past the edge, may carry the capture. The coupling was taken at a minimum beyond the stretch over which the curves follow one orbital, so it may be another orbital's. An attractive centre often captures much faster through its hydrogen-like states.", "direct_multiphonon_cross_section_at_300_K_cm²": {"HSE06": 1.9e-22, "DD-r²SCAN": 2.9e-24, "HISS": 2.7e-24}, "its_range_among_the_hybrids_in_decades": 1.8, "in_HSE06": {"coupling_eV_per_u½Å": 0.0002, "coupling_taken_at": "Y_Sn(+1)", "Sommerfeld_factor_at_300_K": 7.0, "coefficient_at_300_K_cm³_per_s": 4.6e-15, "cross_section_cm²": {"150 K": 2.3e-23, "450 K": 8.6e-22}, "its_activation_energy_near_300_K_eV": 0.1}}, "hole_capture": {"reaction": "Y_Sn(0) + h⁺ → Y_Sn(+1)", "centre": "neutral", "energy_released_eV": {"HSE06": 0.31, "DD-r²SCAN": 0.96, "HISS": 0.95}, "barrier_rests_on_an_extended_curve_in": "HSE06 and DD-r²SCAN", "barrier_on_the_curves_eV": {"DD-r²SCAN": 0.02, "HISS": 0.04}, "Marcus's_barrier_eV": {"HSE06": 0.17, "DD-r²SCAN": 0.03, "HISS": 0.04}, "absorbed_light_that_frees_the_carrier_eV": {"HSE06": 1.59, "DD-r²SCAN": 2.37, "HISS": 2.43}, "doubts_on_the_cross_section": "The coupling was taken at a minimum beyond the stretch over which the curves follow one orbital, so it may be another orbital's.", "direct_multiphonon_cross_section_at_300_K_cm²": {"HSE06": 4.6e-17, "DD-r²SCAN": 1.1e-14, "HISS": 5.5e-15}, "its_range_among_the_hybrids_in_decades": 2.4, "in_HSE06": {"coupling_eV_per_u½Å": 0.03, "coupling_taken_at": "Y_Sn(+1)", "Sommerfeld_factor_at_300_K": 1.0, "coefficient_at_300_K_cm³_per_s": 4.6e-10, "cross_section_cm²": {"150 K": 2.5e-18, "450 K": 1.7e-16}, "its_activation_energy_near_300_K_eV": 0.09}}, "agreement_between_methods": {"the_level_lies": {"in the gap's lower half": "HSE06, DD-r²SCAN and HISS"}, "the_lower_barrier_on_the_curves_is": {"the hole's": "HSE06, DD-r²SCAN and HISS"}, "the_electron's_capture_is": {"inverted": "HSE06, DD-r²SCAN and HISS"}, "the_hole's_capture_is": {"not inverted": "HSE06, DD-r²SCAN and HISS"}, "range_of_λ_among_the_hybrids_as_percent_of_its_mean": 18}, "atoms_in_HSE06": {"orbital_that_takes_the_carrier": "By Löwdin's projections at x = 0.5 and one k-point, which can make like atoms differ, it has 71% on O6 (mostly p), and 4% on the half of the atoms that is furthest from the defect.", "bonds_and_near_distances_that_change_most_Å_from_+1_to_0": ["O6–Y1 2.400 → 2.223", "Sn2–O6 2.164 → 2.010", "Sn1–O6 2.163 → 2.021", "O2–Y1 2.117 → 2.195", "Sn2–O10 1.999 → 2.077", "Sn1–O9 2.006 → 2.063"], "columns": "atom | place at x = 0, in Å from the defect's middle | move to x = 1, in Å | moments at x = 0 and 1, in μB | Bader charges likewise", "nearest_atoms": ["Y1 | 0.00 0.00 0.00 | -0.14 0.14 -0.06 | 0.01 0.01 | 2.29 2.29", "O1 | 0.76 -0.75 -1.82 | -0.01 0.01 0.03 | 0.00 0.00 | -1.35 -1.36", "O2 | 0.76 -0.75 1.82 | -0.03 0.03 -0.07 | 0.00 0.00 | -1.35 -1.35", "O3 | -1.79 -1.24 0.00 | -0.01 -0.03 0.02 | 0.03 0.01 | -1.34 -1.34", "O4 | 1.22 1.81 0.00 | 0.05 0.00 0.02 | 0.03 0.01 | -1.33 -1.34", "O5 | -1.20 1.20 1.70 | -0.02 0.02 0.06 | 0.84 0.82 | -0.78 -0.79", "O6 | -1.20 1.20 -1.70 | 0.00 0.00 -0.01 | 0.84 0.00 | -0.78 -1.35", "Sn1 | -0.17 0.18 -3.31 | -0.08 0.08 0.08 | 0.01 0.00 | 2.63 2.64", "O7 | -1.72 -1.18 -3.18 | 0.00 -0.04 -0.02 | 0.02 0.00 | -1.31 -1.32", "O8 | 1.17 1.73 -3.18 | 0.05 -0.01 -0.02 | 0.02 0.00 | -1.31 -1.32", "Sn2 | -2.73 2.72 -1.60 | 0.11 -0.11 -0.02 | 0.01 0.00 | 2.62 2.63", "O9 | 0.72 -0.71 -4.87 | -0.03 0.03 0.06 | 0.00 0.00 | -1.32 -1.32", "O10 | -4.12 4.16 -1.58 | 0.05 -0.07 0.00 | 0.00 0.00 | -1.32 -1.31"]}, "curves_in_HSE06": {"columns": "x | Q in u½Å | the cell's energy in eV above its own minimum, of Y_Sn(+1) | of Y_Sn(0). Brackets mark a point that the curve leaves out, as one charge's electrons are changing their state there or before it, and a dash one that wasn't obtained.", "points": ["-1.78 | -6.23 | 2.595 | –", "-1.30 | -4.54 | 1.394 | –", "-0.84 | -2.95 | 0.596 | –", "-0.41 | -1.44 | 0.143 | (1.274)", "0.00 | 0.00 | 0.000 | (1.002)", "0.25 | 0.87 | 0.052 | 0.600", "0.50 | 1.75 | 0.200 | 0.276", "0.75 | 2.62 | (0.392) | 0.071", "1.00 | 3.49 | (0.466) | 0.000", "1.35 | 4.73 | (0.629) | 0.155", "1.69 | 5.90 | (1.078) | 0.619", "2.02 | 7.05 | (1.859) | 1.421", "2.35 | 8.20 | (3.039) | 2.624"]}, "host_crystal": {"primitive_cell_Å": ["0.0000 0.0000 3.2007", "4.7596 0.0000 0.0000", "0.0000 4.7596 0.0000"], "supercell_matrix": [[-2, 2, -1], [2, -1, -2], [-2, -2, 1]], "nearest_image_Å": 12.4, "means_over_directions_in_r²SCAN": {"optical_permittivity": 4.12, "static_permittivity": 11.2, "mean_longitudinal_optical_phonon_meV": 79}, "masses_of_one_band_and_valley_in_HSE06": {"electron": {"density_of_states": 0.23, "harmonic_mean": 0.23}, "hole": {"density_of_states": 1.4, "harmonic_mean": 1.4}}}, "notes_on_the_results": {"notes_with_values_in_HSE06_unless_they_name_another_method": ["In HSE06 the carrier changes its orbital on the defect between the minima. The curves keep to one orbital, so barriers beyond that change are less sure.", "In r²SCAN a carrier spread over the cell on relaxing, so there are no values."]}, "run_times": ["HSE06 relaxation and search for lower electronic states in our DFT code, 3 runs (120 atoms): 23 to 32 s each on one H100.", "HSE06 in our DFT code: both charges' relaxations, the points of both curves, and the searches for lower electronic states (120 atoms): 193 s on one H100.", "HSE06 relaxation of the perfect supercell, and band edges in the primitive cell, in our DFT code (120 atoms): 16 s on one H200.", "HSE06 electron–phonon couplings with the band edges in our DFT code (120 atoms): 66 s on one H100.", "DD-r²SCAN in our DFT code: both charges' relaxations, the points of both curves, and the searches for lower electronic states (120 atoms): 257 s on one H100.", "DD-r²SCAN relaxation of the perfect supercell, and band edges in the primitive cell, in our DFT code (120 atoms): 12 s on one H200.", "HISS in our DFT code: both charges' relaxations, the points of both curves, and the searches for lower electronic states (120 atoms): 242 s on one H100.", "HISS relaxation of the perfect supercell, and band edges in the primitive cell, in our DFT code (120 atoms): 22 s on one H200.", "r²SCAN in our DFT code: both charges' relaxations, the points of both curves, and the searches for lower electronic states (120 atoms): 728 s on 32 vCPUs (AMD EPYC 9755).", "r²SCAN relaxation of the perfect supercell, and band edges in the primitive cell, in our DFT code (120 atoms): 14 s on 32 vCPUs (Intel Xeon)."]}